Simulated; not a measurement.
{"series": "Ir on C's site in different crystals, at a charge of −1, as a scatterer of heat", "what_changes": "the host, in order of its own conductivity", "about": "These values are gathered from the members' own records, and the series may have further members that aren't given here. A pair of members is compared in the methods that have both. The methods disagree on it if two put it in opposite orders, each by more than any stated margin, and it's otherwise too close to tell if one is within that margin. Signs are counted likewise. A percentage is null where the mean size is within the margin. Agreement between methods doesn't show that they're right.", "quantities": [{"quantity": "the thermal resistivity that 1e20 defects per cm³ add at 300 K, in m K/kW", "methods_and_checks": ["Each value is from VASP's force constants in that method, our T-matrix for one defect, and phono3py's Boltzmann equation, with our own sum over the three lowest branches. HSE06 and PBEsol take part of their force constants from r²SCAN, so the three aren't independent. Scattering by free carriers is left out, and for dopants that give them the measured added resistivity is typically four times r²SCAN's. For other impurities r²SCAN's is typically off by a factor of 1.6, either way. Both missed our pass mark of 1.5. Defects nearly always lower the conductivity, so the tally of signs says little here."], "members": [{"member": "4H-SiC", "note": "It's at 2a (0, 0, 0.1874). In r²SCAN the guest has moved 0.6 Å off the site of the C that it replaces, so it isn't a plain substitution.", "r²SCAN": 7.28, "HSE06": 7.22, "PBEsol": 7.72}, {"member": "diamond", "note": "It's rough in HSE06 and PBEsol, for a reason that its own record gives.", "r²SCAN": 2.46, "HSE06": 2.26, "PBEsol": 2.42}], "agreement": {"all methods": {"on_each_member's_sign": {"agree": 2, "disagree": 0}, "on_each_pair's_order": {"agree": 1, "disagree": 0}}, "HSE06 against r²SCAN": {"on_each_member's_sign": {"agree": 2, "disagree": 0}, "on_each_pair's_order": {"agree": 1, "disagree": 0}, "mean_difference": -0.13, "mean_absolute_difference_as_percent_of_the_mean_size": 2.7, "mean_absolute_difference_in_changes_between_members_as_percent_of_their_mean_size": 2.9}, "PBEsol against r²SCAN": {"on_each_member's_sign": {"agree": 2, "disagree": 0}, "on_each_pair's_order": {"agree": 1, "disagree": 0}, "mean_difference": 0.2, "mean_absolute_difference_as_percent_of_the_mean_size": 4.9, "mean_absolute_difference_in_changes_between_members_as_percent_of_their_mean_size": 10.0}}}, {"quantity": "the fall in the conductivity, as a mean over directions, at 300 K with 1e20 defects per cm³, in per cent", "methods_and_checks": ["Each value is from VASP's force constants in that method, our T-matrix for one defect, and phono3py's Boltzmann equation, with our own sum over the three lowest branches. HSE06 and PBEsol take part of their force constants from r²SCAN, so the three aren't independent. Scattering by free carriers is left out, and for dopants that give them the measured added resistivity is typically four times r²SCAN's. For other impurities r²SCAN's is typically off by a factor of 1.6, either way. Both missed our pass mark of 1.5. Defects nearly always lower the conductivity, so the tally of signs says little here."], "members": [{"member": "4H-SiC", "note": "It's at 2a (0, 0, 0.1874). In r²SCAN the guest has moved 0.6 Å off the site of the C that it replaces, so it isn't a plain substitution.", "r²SCAN": 75.0, "HSE06": 76.6, "PBEsol": 76.2}, {"member": "diamond", "note": "It's rough in HSE06 and PBEsol, for a reason that its own record gives.", "r²SCAN": 84.7, "HSE06": 85.0, "PBEsol": 84.3}], "agreement": {"margin": 1.0, "all methods": {"on_each_member's_sign": {"agree": 2, "disagree": 0}, "on_each_pair's_order": {"agree": 1, "disagree": 0}}, "HSE06 against r²SCAN": {"on_each_member's_sign": {"agree": 2, "disagree": 0}, "on_each_pair's_order": {"agree": 1, "disagree": 0}, "mean_difference": 0.95, "mean_absolute_difference_as_percent_of_the_mean_size": 1.2, "mean_absolute_difference_in_changes_between_members_as_percent_of_their_mean_size": 13.4}, "PBEsol against r²SCAN": {"on_each_member's_sign": {"agree": 2, "disagree": 0}, "on_each_pair's_order": {"agree": 1, "disagree": 0}, "mean_difference": 0.4, "mean_absolute_difference_as_percent_of_the_mean_size": 1.0, "mean_absolute_difference_in_changes_between_members_as_percent_of_their_mean_size": 16.5}}}, {"quantity": "the guest's mean stiffness against being moved alone, as a change in per cent from that of the atom that it replaces", "methods_and_checks": ["Each value is from VASP's force constants in that method, our T-matrix for one defect, and phono3py's Boltzmann equation, with our own sum over the three lowest branches. HSE06 and PBEsol take part of their force constants from r²SCAN, so the three aren't independent. Scattering by free carriers is left out, and for dopants that give them the measured added resistivity is typically four times r²SCAN's. For other impurities r²SCAN's is typically off by a factor of 1.6, either way. Both missed our pass mark of 1.5."], "members": [{"member": "4H-SiC", "note": "It's at 2a (0, 0, 0.1874). In r²SCAN the guest has moved 0.6 Å off the site of the C that it replaces, so it isn't a plain substitution.", "r²SCAN": 10.0, "HSE06": 6.0, "PBEsol": 8.0}, {"member": "diamond", "note": "It's rough in HSE06 and PBEsol, for a reason that its own record gives.", "r²SCAN": 24.0, "HSE06": 22.0, "PBEsol": 24.0}], "agreement": {"margin": 2.0, "all methods": {"on_each_member's_sign": {"agree": 2, "disagree": 0}, "on_each_pair's_order": {"agree": 1, "disagree": 0}}, "HSE06 against r²SCAN": {"on_each_member's_sign": {"agree": 2, "disagree": 0}, "on_each_pair's_order": {"agree": 1, "disagree": 0}, "mean_difference": -3.0, "mean_absolute_difference_as_percent_of_the_mean_size": 17.6, "mean_absolute_difference_in_changes_between_members_as_percent_of_their_mean_size": 14.3}, "PBEsol against r²SCAN": {"on_each_member's_sign": {"agree": 2, "disagree": 0}, "on_each_pair's_order": {"agree": 1, "disagree": 0}, "mean_difference": -1.0, "mean_absolute_difference_as_percent_of_the_mean_size": 5.9, "mean_absolute_difference_in_changes_between_members_as_percent_of_their_mean_size": 14.3}}}]}